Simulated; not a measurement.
{"formula": "CuMgCoO4", "space_group": "Imma", "property": "phonon spectrum", "method": {"name": "harmonic phonons by finite displacements in r²SCAN+U", "program": "The DFT code for the forces and phonopy 4.13 for the interpolation, with our own scripts for the force constants and sums"}, "notes": ["The force constants are from frozen waves at 5 distinct wavevectors, on a superlattice that is at least 11 Å across.", "The LO–TO splitting is from Born charges and ε∞ found by perturbation theory with PBEsol+U, on the crystal as relaxed in PBEsol+U, with a U of 3.32 eV on Co and 7 eV on Cu, so the longitudinal modes and the highest frequency are less sure than the rest.", "The sums over the modes are given whether or not the crystal survives to each temperature, and leave out anharmonicity, thermal expansion and the spins' part.", "An instability between the calculated wavevectors could be missed, as could a weak one to a uniform strain.", "The Debye temperature is that of a Debye spectrum with the same mean frequency, and can lie far from the usual one, which rests on the sound waves.", "The dispersion's lines are in the reciprocal axes of the conventional cell, and run from Γ up to the wave that doubles the primitive cell. A point with * is interpolated, which is least sure for the lowest branches, and can make a real mode imaginary. At ζ = 0 the longitudinal modes have their shift for that direction.", "Wavevectors q are in the reciprocal axes of the conventional cell.", "The remaining notes are on the crystal's structure and ground state.", "r²SCAN binds monovalent Cu in oxides too weakly against divalent Cu and the metal, by about 0.1 eV for each Cu atom in our test against measurement. So it makes Cu₂O unstable against CuO and Cu, though the real one is stable.", "r²SCAN+U can choose the wrong magnetic order, or give one to a crystal that really has none."], "caution": "Some of these results are doubtful; see the notes after them.", "structure": {"cell": {"a": 5.76, "b": 5.805, "c": 8.208}, "sites": [["Cu", "4a", 0, 0, 0], ["Mg", "4e", 0, 0.25, 0.6238], ["Co", "4c", 0.25, 0.25, 0.25], ["O", "8h", 0, 0.0302, 0.2419], ["O", "8i", 0.2303, 0.25, 0.0181]], "relaxed_in": "r²SCAN+U (U = 2.3 eV on Co)", "starting_structure": "a calculated one from the Alexandria database"}, "values": {"has_imaginary_modes": null, "highest_frequency_cm-1": null, "optical_frequencies_at_gamma_cm-1": null, "frequencies_at_zone_boundary_cm-1": null, "dispersion_cm-1": null, "density_of_states": null, "mean_frequency_cm-1": null, "mean_frequency_by_element_cm-1": null, "debye_temperature_of_the_mean_frequency_K": null, "widest_gap_cm-1": null, "branch_groups": null, "zero_point_energy_meV_per_atom": null, "vibrational_free_energy_meV_per_atom": null, "vibrational_entropy_J_per_K_mol_atoms": null, "isochoric_heat_capacity_J_per_K_mol_atoms": null, "isochoric_specific_heat_at_298_K_J_per_g_K": null, "mean_on_site_force_constant_N_per_m": null, "rms_displacement_along_one_axis_at_298_K_Å": null, "rms_displacement_along_one_axis_at_0_K_Å": null, "rms_displacement_by_axis_at_298_K_Å": null}, "ground_state": {"method": "r²SCAN+U", "program": "dft", "energy_above_hull_meV_per_atom": 8, "magnetic_order": "antiferromagnetic"}, "notes_on_the_results": {"notes": ["Those differ slightly, which adds to the error of any difference between the runs, and can by itself fail a check.", "Harmonic force constants are symmetric, but those from this crystal's frozen waves depart from that by up to 0.33 eV/Å², where under 0.01 is usual. So the waves' forces are unsound, perhaps because the electrons didn't keep one state as the atoms moved, and they don't show whether the crystal would distort. None of the spectrum's numbers counts as a value.", "The optical frequencies at Γ are without the shift of the longitudinal modes, which takes none above the highest.", "The zone's boundary is listed only where a wave doubles the cell. The softest mode there has 36% of its kinetic energy on Co, 32% on O and 25% on Cu, and moves the atoms mostly along a. Cu moves furthest.", "The forces are those of its calculated antiferromagnetic order at 0 K.", "The remaining notes are on the crystal's structure and ground state.", "The crystal has moments on Cu, which has no U, and in our tests on such compounds the gap in r²SCAN+U was typically a third of HSE06's."], "on_the_method": {"known_error": "This calculation's forces are unsound, so the errors that the method had in our tests don't apply to it."}}, "run_times": {"this_property": ["r²SCAN+U single point, 56 runs (spin-polarised): from 36 s (28 atoms, 192 k-points) to 40 min (56 atoms, 96 k-points) on 16 vCPUs (AMD EPYC), summing to 19 h.", "r²SCAN+U single point, 4 runs (56 atoms, 96 k-points, spin-polarised): 15 to 97 min each on 16 vCPUs (AMD EPYC), summing to 4.7 h.", "r²SCAN+U single point, 7 runs (spin-polarised): from 19 min (28 atoms, 192 k-points) to 71 min (56 atoms, 96 k-points) on 32 vCPUs (Intel Xeon), summing to 4.8 h.", "r²SCAN+U single point, with its SCF unconverged, 14 runs (spin-polarised): from 17 min (28 atoms, 192 k-points) to 3.1 h (56 atoms, 96 k-points) on 16 vCPUs (AMD EPYC), summing to 20 h.", "PBEsol+U single point, 6 runs (28 atoms, 36 k-points, spin-polarised): 17 to 33 s each on 4 vCPUs (AMD EPYC), summing to 2.6 min.", "PBEsol+U single point, 2 runs (28 atoms, spin-polarised): 20 s (150 k-points) and 27 s (192 k-points) on 16 vCPUs (AMD EPYC).", "PBEsol+U search for the lowest filling of the orbitals (28 atoms, 8 k-points, spin-polarised, light settings): 66 s on 4 vCPUs (AMD EPYC).", "PBEsol+U relaxation (28 atoms, 72 k-points, spin-polarised, 6 steps): 18 s on 16 vCPUs (AMD EPYC).", "PBEsol+U single point with band energies, 3 runs (28 atoms, 150 k-points, spin-polarised): from 18 s (bands at 17 k-points) to 35 s (bands at 108 k-points) on 16 vCPUs (AMD EPYC), summing to 79 s.", "PBEsol+U DFPT permittivity and Born charges with their ground state (28 atoms, 150 k-points, further k-points of its own for the field's response, spin-polarised): 4.2 min on 16 vCPUs (AMD EPYC).", "phonopy, phonon spectrum and thermal properties from given force constants (14 atoms): 5 s on 4 vCPUs (AMD EPYC).", "phonopy, phonon density of states from given force constants (14 atoms): 3 s on 4 vCPUs (AMD EPYC).", "phonopy, phonon dispersion from given force constants (14 atoms): 2 s on 4 vCPUs (AMD EPYC).", "Together these used 857 vCPU-hours."]}}